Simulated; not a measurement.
{"formula": "Ta2NbW", "space_group": "Fm-3m", "property": "orbital make-up of the electronic states", "method": {"name": "r²SCAN, with Löwdin's projections of the states", "program": "our DFT code", "known_error": "In our tests on 61 crystals, our DFT code and VASP agreed within 0.05 eV on a centre and 1 point on a share nine times in ten, but another choice of orbitals often changes a share by 10 to 60% of itself, and typically moves a centre by 0.1 eV, or by 0.3 for an early metal's d and 0.7 for a metal's p."}, "notes": ["Our DFT code projects the states on free atoms' orbitals, made orthogonal by Löwdin's method, and our own script averages over energy, so counts and shares are approximate.", "A shell's centre is the mean energy of the middle 80% of its filled states, over all its element's atoms, and its marks are the means around their 10% and 90% points. Its count includes its share of the bonds, so a formally empty shell has one too.", "Energies are from the Fermi level, and states are counted down to −17 eV. A shell may have gaps between its marks, so its centre is a mean and needn't be a level. Weight in a distant band can pull a mark far out, and the centre too.", "Densities of states are of both spins, and are converged to about 5%, except beside narrow peaks and in dips. Those at the Fermi level are averaged over about 0.1 eV, so beside a steep edge they take in its tail.", "The rest of the states lies in shells that aren't named, such as most elements' outer s, or in no orbital, as between the atoms. Most metals' empty p shells aren't projected on, so their neighbours' counts and shares take in part of that weight.", "These states are calculated without spin–orbit coupling, which would split Ta 5d and W 5d."], "structure": {"cell": {"a": 6.523}, "sites": [["Ta", "8c", 0.25, 0.25, 0.25], ["Nb", "4a", 0, 0, 0], ["W", "4b", 0.5, 0.5, 0.5]], "relaxed_in": "r²SCAN", "starting_structure": "a calculated one from the Alexandria database"}, "values": {"filled_shells": {"Ta 5d": {"electrons_per_atom": 4.0, "centre_eV": -1.86, "lower_mark_eV": -3.9, "upper_mark_eV": -0.4}, "Nb 4d": {"electrons_per_atom": 4.3, "centre_eV": -1.81, "lower_mark_eV": -4.0, "upper_mark_eV": -0.3}, "W 5d": {"electrons_per_atom": 5.0, "centre_eV": -1.92, "lower_mark_eV": -3.7, "upper_mark_eV": -0.5}}, "states_at_the_fermi_level_per_eV_per_atom": 1.02, "mean_states_per_eV_per_atom_in_ranges_from_the_fermi_level": {"−1.5 to 0 eV": 1.32, "−0.3 to 0 eV": 1.27, "0 to 0.3 eV": 0.9, "0 to 1.5 eV": 0.5}, "shares_at_the_fermi_level_percent": {"Ta 5d": 38, "Nb 4d": 28, "W 5d": 19, "the rest": 14}, "states_at_the_fermi_level_per_eV_per_atom_of_its_element": {"Ta 5d": 0.77, "Nb 4d": 1.14, "W 5d": 0.79}}, "ground_state": {"method": "r²SCAN", "program": "our DFT code", "energy_above_hull_meV_per_atom": 10, "magnetic_order": "none"}, "notes_on_the_results": {"notes": ["Within 1.5 eV of the Fermi level the density of states, per eV and atom and averaged over about 0.1 eV, is highest (1.69) at −0.60 eV. It stays above half of that from −2.03 to +0.23 eV, which reaches beyond those 1.5 eV. Within 1.5 eV of the Fermi level it is lowest (0.29) at +1.00 eV."]}, "run_times": {"this_property": ["Our DFT code, r²SCAN single point with density of states (4 atoms, 10×10×10 k-mesh, 17×17×17 k-mesh for the density of states): 10 s on 4 vCPUs (AMD EPYC)."]}}